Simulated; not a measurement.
{"formula": "Ba2MgRhO6", "space_group": "Fm-3m", "property": "magnetic ground state among collinear orders", "method": {"name": "r²SCAN", "program": "dft", "known_error": "On insulators without a U in our tests, it told rightly whether a magnet has a net moment or is an antiferromagnet in 124 of 135, missed measured ordered moments by 0.4 μB on average, and gave an order to 9 of 22 that really have none. Its competing phases and elements may have used any of our builds. Put on one zero, their energies agreed within 0.13 meV per atom in nine of ten, but about one magnetic run in fifty ended in another state."}, "notes": ["The moments are spins alone, and a site's is that within a sphere whose radius is about 0.4 of its atom's shortest bond. That holds only a third to three quarters of a 4d or 5d ion's spin."], "caution": "Some of these results are doubtful; see the notes after them.", "values": {"magnetic_order": "antiferromagnetic", "kind_of_order_is_decided_in_this_method": true, "net_moment_μB_per_formula_unit": 0.0, "site_moments_μB": {"Rh": [1.18, -1.18], "O": [0.19, -0.19]}, "list_of_orders": [{"order": "the ground state's order (spins opposed in 2/3 of the Rh–Rh pairs at 5.70 Å)", "energy_meV_per_magnetic_atom": -48}, {"order": "spins opposed in half of the Rh–Rh pairs at 5.70 Å", "energy_meV_per_magnetic_atom": -36}, {"order": "parallel spins", "energy_meV_per_magnetic_atom": 0}, {"order": "no moments", "energy_meV_per_magnetic_atom": 450}]}, "structure": {"cell": {"a": 8.064}, "sites": [["Ba", "8c", 0.25, 0.25, 0.25], ["Mg", "4a", 0, 0, 0], ["Rh", "4b", 0.5, 0.5, 0.5], ["O", "24e", 0.2598, 0, 0]], "relaxed_in": "r²SCAN", "starting_structure": "a calculated one from the Alexandria database"}, "ground_state": {"method": "r²SCAN", "program": "dft", "energy_above_hull_meV_per_atom": 0}, "notes_on_the_results": {"notes": ["By their coarse meshes of k-points, the list's energies can be several meV off.", "Spins are opposed in 2/3 of the Rh–Rh pairs at 5.70 Å and in none at 8.06 Å. The spins form alternating (100) layers, 4.0 Å apart.", "This is the lowest state found from four collinear starts. The list's distances and energies, per Rh, are from rougher runs with fewer k-points, on the structure relaxed from parallel spins. With the full k-points, and relaxed only where that promised a gain, this state lies 48 meV per Rh below parallel spins. Relaxing this order promised next to no gain, so its structure is the one to which the parallel start relaxed. In the list, the states at 0 and +450 are metals.", "Without a U, the gap in r²SCAN of a compound with moments on an open d shell can be several times too narrow.", "The ground state leaves out spin–orbit coupling, which is strong on Rh, and can change or remove the moments, and with them the order and any gap."]}}